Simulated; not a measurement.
{"formula": "Li2NiTiO4", "space_group": "P2/m", "property": "altermagnetism and spin splitting", "method": {"name": "r²SCAN+U (U = 2.4 eV on Ni and 1.4 eV on Ti)", "program": "dft", "known_error": "Its classing of a given order agreed with a second analysis for all 137 antiferromagnets in our tests, so it is as sure as the calculated order and structure."}, "notes": ["The remaining notes are on the crystal's structure and ground state.", "In our tests on oxides of divalent Mn or Ni, the gap in r²SCAN with a U was mostly too narrow, by up to 1.8 eV.", "r²SCAN+U can choose the wrong magnetic order, or give one to a crystal that really has none."], "values": {"is_altermagnet": false, "largest_spin_moment_within_a_sphere_μB": 1.67}, "structure": {"cell": {"a": 5.062, "b": 2.952, "c": 5.077, "beta": 108.88}, "sites": [["Li", "1a", 0, 0, 0], ["Li", "1e", 0.5, 0.5, 0], ["Ni", "1f", 0, 0.5, 0.5], ["Ti", "1g", 0.5, 0, 0.5], ["O", "2m", 0.2582, 0, 0.7282], ["O", "2n", 0.2739, 0.5, 0.2698]], "relaxed_in": "r²SCAN+U (U = 2.4 eV on Ni and 1.4 eV on Ti)", "starting_structure": "a calculated one from the Materials Project"}, "ground_state": {"method": "r²SCAN+U", "program": "dft", "energy_above_hull_meV_per_atom": 38, "magnetic_order": "antiferromagnetic"}, "notes_on_the_results": {"notes": ["In the calculated order, spins are parallel out to 2.95 Å, and opposed in all of the Ni–Ni pairs at 5.06 Å and in none at 5.08 Å. The real crystal's pattern can be another.", "It isn't an altermagnet, since a translation takes one spin's atoms to the other's, which makes the two spins' bands the same at every k-point. None of the orders that were searched is one."]}}